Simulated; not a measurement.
{"formula": "CoMnPa2O8", "space_group": "I-4", "property": "effective masses", "method": {"name": "r²SCAN+U without spin–orbit coupling or phonons, as the bare bands' conductivity masses, averaged over each edge's carriers at 300 K", "program": "The DFT code and BoltzTraP2 26.3.1", "known_error": "We have no test on magnets or on bands as narrow as its electrons', whose masses depend strongly on the functional and the U, and whose real carriers often hop as small polarons."}, "notes": ["A carrier's mass is the harmonic mean over directions.", "The distance to the next band is the least at one k-point, among the states within 0.1 eV of the edge.", "A density-of-states mass is that of one band with both spins which would hold as many carriers.", "The moments are held in their order, which a real crystal may have lost at 300 K. Another order, even of nearly the same energy, can halve or double a heavy mass.", "These masses can depend strongly on the U, and with the same U two codes differed by a quarter in one of our tests. Real carriers in such a crystal may hop as small polarons, which are left out.", "In reality an actinide's 5f bands are much changed by spin–orbit coupling and by correlation, which are left out, so the figures for any edge that is made of them are only a rough guide.", "Coordinates of k are in the reciprocal axes of the conventional cell.", "The remaining notes are on the crystal's structure and ground state.", "Few compounds of Pa have been made, so a missing competing phase is likelier than usual.", "In our tests on oxides, the gap in r²SCAN with a U missed measured ones by 0.5 eV on average, and was about as often too wide as too narrow.", "With spin–orbit coupling a gap in r²SCAN+U is usually too narrow, so it needn't be nearer the real one than the gap without.", "r²SCAN+U can choose the wrong magnetic order, or give one to a crystal that really has none."], "caution": "Some of these results are doubtful; see the notes after them.", "values": {"electron_mass_mₑ": 7.6, "electron_masses_by_direction_mₑ": {"in the ab plane": 5.4, "along c": 39}, "electron_density_of_states_mass_mₑ": 4.4, "effective_density_of_conduction_states_at_300_K_per_cm3": 2.4e+20, "conduction_bottom_at": "Γ", "distance_to_the_next_conduction_band_of_its_spin_eV": 0.11, "distance_to_the_conduction_bottom_of_the_other_spin_eV": 1.79, "hole_mass_mₑ": 2.3, "hole_masses_by_direction_mₑ": {"in the ab plane": 2.1, "along c": 2.6}, "hole_density_of_states_mass_mₑ": 2.0, "effective_density_of_valence_states_at_300_K_per_cm3": 7.3e+19, "valence_top_at": "zone-boundary point k = (0.5, 0.5, 0.5)", "distance_to_the_next_valence_band_of_its_spin_eV": 0.21, "distance_to_the_valence_top_of_the_other_spin_eV": 0.36}, "structure": {"cell": {"a": 5.179, "c": 10.896}, "sites": [["Co", "2a", 0, 0, 0], ["Mn", "2c", 0, 0.5, 0.25], ["Pa", "2b", 0, 0, 0.5], ["Pa", "2d", 0, 0.5, 0.75], ["O", "8g", 0.1737, 0.2193, 0.3257], ["O", "8g", 0.1762, 0.7273, 0.9226]], "relaxed_in": "r²SCAN+U (U = 2.3 eV on Co and 1.7 eV on Mn)", "starting_structure": "a calculated one from the Alexandria database"}, "ground_state": {"method": "r²SCAN+U", "program": "dft", "energy_above_hull_meV_per_atom": 113, "magnetic_order": "ferrimagnetic"}, "notes_on_the_results": {"notes": ["The gap of these bands, 0.89 eV, is well under HSE06's, 2.25, but HSE06 can overstate the gaps of such compounds, so either may be the nearer."]}, "run_times": {"this_property": ["r²SCAN+U single point with band energies, 4 runs (12 atoms, 245 k-points, spin-polarised): from 19 s (bands at 67 k-points) to 39 s (bands at 292 k-points) on 16 vCPUs (AMD EPYC), summing to 2.2 min.", "r²SCAN+U single point with band energies (12 atoms, 245 k-points, bands at 9 k-points, spin-polarised): 43 s on 4 vCPUs (AMD EPYC).", "BoltzTraP2, band interpolation and Boltzmann transport (12 atoms, 6 bands, 328 irreducible k-points): 8 s on 4 vCPUs (AMD EPYC).", "Together these used 38 vCPU-minutes."]}}